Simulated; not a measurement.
{"formula": "Sc4NiPt2Zn", "space_group": "R-3m", "property": "surface energy and work function", "of": {"face": "(1 0 -1 1)", "termination": "half a plane of Zn, with Sc at 0.50 Å beneath it as cut"}, "method": {"name": "r²SCAN on a slab", "program": "dft", "known_error": "In our r²SCAN tests, work functions were 0.2 eV too low on average and up to 0.7 (37 faces of 16 crystals), and five elements' mean surface energies within 21% of measurement; compounds' are untested."}, "notes": ["The slab has no spin, so any moment that Ni would take up at the face is left out.", "The surface stress is rough: in our test on one face of a metal, it went from 0.8 to 1.9 N/m with the mesh and the thickness.", "The cut leaves half of one plane on each side, and a face that ends in a whole plane can have very different values.", "The cut breaks 17.0 Sc–Pt (2.79 to 2.85 Å), 14.2 Sc–Sc (3.19 to 3.35 Å), 11.3 Sc–Zn (2.85 to 2.89 Å), 8.5 Pt–Zn (3.25 Å), 5.7 Ni–Pt (3.27 Å) and 5.7 Sc–Ni (2.80 Å) bonds per nm², for the two new faces together.", "The slab is bare and stoichiometric. A learned potential (PET-OMat) chose its cut and starting positions, from which r²SCAN relaxed it. A reconstruction may have been missed, and no other thickness was tried.", "The values leave out spin–orbit coupling."], "caution": "Some of these results are doubtful; see the notes after them.", "values": {"surface_energy_J_per_m2": 1.42, "work_function_eV": 3.5, "tensile_surface_stress_averaged_over_directions_N_per_m": 1.2, "outer_atoms_move_out_from_slab_middle_A": {"Zn": -0.11}}, "structure": {"cell": {"a": 4.611, "c": 22.598}, "sites": [["Sc", "6c", 0, 0, 0.1216], ["Sc", "6c", 0, 0, 0.372], ["Ni", "3a", 0, 0, 0], ["Pt", "6c", 0, 0, 0.249], ["Zn", "3b", 0, 0, 0.5]], "relaxed_in": "r²SCAN", "starting_structure": "a calculated one from the Alexandria database", "slab": {"atoms": 48, "thickness_A": 11.8, "surface_cell": {"a": 7.99, "b": 9.22, "gamma": 73.2}}}, "ground_state": {"method": "r²SCAN", "program": "dft", "energy_above_hull_meV_per_atom": 11, "magnetic_order": "none"}, "notes_on_the_results": {"notes": ["Relaxing forms new Ni–Zn bonds of 2.46 Å.", "It moves Zn atoms by up to 3.0 Å, so the values are of a face that has rearranged, and may no longer end as it was cut.", "Another cut of this face gives 1.59 J/m², as the mean of its two sides."]}, "run_times": {"this_property": ["The learned potential PET-OMat, first guess at the structure, which DFT may not use (8 atoms): 8 s on 4 vCPUs (Intel Xeon).", "The learned potential PET-OMat, screening and relaxations of candidate slabs, 3 runs (at most 96 atoms): from 43 s (1 face) to 3.5 min (15 faces) on 16 vCPUs (AMD EPYC), summing to 5.1 min.", "r²SCAN relaxation in a fixed cell, 5 runs (cell with vacuum): from 14 s (16 atoms, 64 k-points, 5 steps) to 94 s (48 atoms, 20 k-points, 5 steps) on 16 vCPUs, summing to 4.2 min.", "r²SCAN single point, 6 runs: from 48 s (40 atoms, 49 k-points, cell with vacuum) to 79 s (16 atoms, 756 k-points) on 16 vCPUs, summing to 6.8 min.", "r²SCAN single point, 4 runs: from 70 s (16 atoms, 144 k-points, cell with vacuum) to 3.1 min (8 atoms, 1,428 k-points) on 4 vCPUs (Intel Xeon), summing to 9.1 min.", "Together these used 4.9 vCPU-hours.", "These runs were for 5 cuts of its faces together."]}}